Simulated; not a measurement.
{"formula": "YScO3", "space_group": "P6_3cm", "property": "effective masses", "method": {"name": "r²SCAN without spin–orbit coupling or phonons, as the bare bands' conductivity masses, averaged over each edge's carriers at 300 K", "program": "The DFT code and BoltzTraP2 26.3.1", "known_error": "In our tests against HSE06 with spin–orbit coupling, r²SCAN's mean masses were 8% off for the electrons of 12 semiconductors and 13% off for the holes of nine, which were mostly too light."}, "notes": ["A carrier's mass is the harmonic mean over directions.", "The distance to the next band is the least at one k-point, among the states within 0.1 eV of the edge.", "Values are capped at 50 mₑ. A heavier mass is only rough, and the interpolation's noise can make it far too light.", "The remaining notes are on the crystal's structure and ground state.", "The gap in r²SCAN is typically 20 to 30% too narrow, by our tests."], "caution": "The crystal's structure or ground state is in some doubt; see the notes after the results.", "structure": {"cell": {"a": 6.168, "c": 12.178}, "sites": [["Y", "2a", 0, 0, 0], ["Y", "4b", "1/3", "2/3", 0.0382], ["Sc", "6c", 0.3337, 0, 0.2726], ["O", "2a", 0, 0, 0.2979], ["O", "4b", "1/3", "2/3", 0.2532], ["O", "6c", 0.3081, 0, 0.105], ["O", "6c", 0.3588, 0, 0.4392]], "relaxed_in": "r²SCAN", "starting_structure": "a calculated one from the Materials Project"}, "values": {"electron_mass_mₑ": 0.99, "electron_masses_by_direction_mₑ": {"in the ab plane": 0.66, "along c": "over 50"}, "electron_density_of_states_mass_mₑ": 3.9, "effective_density_of_conduction_states_at_300_K_per_cm3": 2e+20, "conduction_bottom_at": "Γ", "distance_to_the_next_conduction_band_eV": 0.0, "hole_mass_mₑ": 2.4, "hole_masses_by_direction_mₑ": {"in the ab plane": 4.6, "along c": 1.2}, "hole_density_of_states_mass_mₑ": 2.5, "effective_density_of_valence_states_at_300_K_per_cm3": 9.7e+19, "valence_top_at": "Γ", "distance_to_the_next_valence_band_eV": 0.08}, "ground_state": {"method": "r²SCAN", "program": "dft", "energy_above_hull_meV_per_atom": 24, "magnetic_order": "none"}, "notes_on_the_results": {"notes": ["Electrons, whose edge lies at Γ: 0.66 mₑ in the ab plane and 240 along c, with a harmonic mean of 0.99. Their density-of-states mass, with all bands and valleys, is 3.94 mₑ. Two bands meet at the edge.", "The remaining notes are on the crystal's structure and ground state.", "Another structure of this formula, one from the Materials Project in space group Pnma, lies 9 meV per atom below the crystal."]}, "run_times": {"this_property": ["r²SCAN single point with band energies, 5 runs (30 atoms, 32 k-points): from 14 s (bands at 24 k-points) to 88 s (bands at 320 k-points) on 16 vCPUs (AMD EPYC), summing to 3.9 min.", "BoltzTraP2, band interpolation and Boltzmann transport (30 atoms, 12 bands, 223 irreducible k-points): 8 s on 4 vCPUs (AMD EPYC).", "Together these used 62 vCPU-minutes."]}}